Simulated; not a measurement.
{"formula": "Sc3ZrCu2", "space_group": "P4mm", "property": "relaxed structure and formation energy", "method": {"name": "r²SCAN", "program": "dft", "known_error": "On alloys and other crystals with few anions or none in our tests, it missed measured formation enthalpies by 0.05 eV per atom and volumes by 1.5% on average. Its competing phases and elements may have used any of our builds. Put on one zero, their energies agreed within 0.13 meV per atom in nine of ten, but about one magnetic run in fifty ended in another state."}, "notes": ["A learned potential took the relaxation's first steps, and DFT finished it. No distortion of lower symmetry was looked for, except any that an order of spins or orbitals brings, so the crystal may be unstable against one.", "The hull is built from a list of measured and predicted phases of these elements, in the same method. Most of those were relaxed by a learned potential and then loosely by DFT, which in a few left the potential's cell as it was.", "In our tests the cohesive energies of 22 transition metals missed by 0.4 eV per atom on average, and a compound carries its elements' errors in proportion.", "The states at the Fermi level are averaged over about 0.1 eV.", "A label such as Sc1 counts that element's sites, in the structure's order.", "The formation energy is relative to hcp Sc (ferromagnetic in r²SCAN, unlike the real metal; the moments lower that metal by about 40 meV per Sc atom), ω-Zr (lower in r²SCAN than its usual form) and fcc Cu.", "r²SCAN can give a metal moments that are too large, or that the real one lacks, and can choose the wrong order."], "values": {"formation_energy_eV_per_atom": -0.115, "energy_above_hull_meV_per_atom": 79, "cohesive_energy_eV_per_atom": 4.38, "band_gap_eV": 0.0, "states_at_fermi_level_per_eV_per_atom": 0.98, "unenhanced_sommerfeld_coefficient_mJ_per_K2_per_mol_of_atoms": 2.32, "density_g_per_cm3": 5.01, "volume_Å3_per_atom": 19.49, "magnetic_order": "ferromagnetic", "kind_of_order_is_decided_in_this_method": true, "net_moment_μB_per_formula_unit": 1.48, "dimensions_of_bonding": 3, "is_polar": true, "nearest_neighbours_Å": {"Sc–Cu": 2.79, "Zr–Cu": 2.87}, "neighbours": {"Sc1": "4 Cu at 2.83 Å, 4 Zr at 3.21 Å and 5 Sc (4 at 3.22 and 1 at 3.29 Å)", "Sc2": "4 Cu at 2.79 Å and 9 Sc (4 at 3.22, 4 at 3.28 and 1 at 3.29 Å)", "Sc3": "4 Cu at 2.79 Å, 8 Sc (4 at 3.22 and 4 at 3.28 Å) and 1 Zr at 3.36 Å", "Zr": "4 Cu at 2.87 Å, 5 Sc (4 at 3.21 and 1 at 3.36 Å) and 4 Zr at 3.22 Å", "Cu1": "4 Sc at 2.79 Å, 4 Zr at 2.87 Å and 4 Cu at 3.22 Å", "Cu2": "8 Sc (4 at 2.79 and 4 at 2.83 Å) and 4 Cu at 3.22 Å"}, "lowest_mixture_of_other_formulas": [{"formula": "Sc2Cu", "space_group": "Pnma", "share_of_atoms": 0.438, "formation_energy_eV_per_atom": -0.205, "structure_is_by_analogy": true}, {"formula": "ScCu", "space_group": "Pm-3m", "share_of_atoms": 0.375, "formation_energy_eV_per_atom": -0.27, "structure_is_from": "the Materials Project"}, {"formula": "ScZr8", "space_group": "P6/mmm", "share_of_atoms": 0.188, "formation_energy_eV_per_atom": -0.02, "structure_is_by_analogy": true}], "energy_above_that_mixture_meV_per_atom": 79}, "structure": {"cell": {"a": 3.222, "c": 11.267}, "sites": [["Sc", "1a", 0, 0, 0], ["Sc", "1a", 0, 0, 0.2916], ["Sc", "1b", 0.5, 0.5, 0.5014], ["Zr", "1b", 0.5, 0.5, 0.7996], ["Cu", "1a", 0, 0, 0.6449], ["Cu", "1b", 0.5, 0.5, 0.1489]], "relaxed_in": "r²SCAN", "before_relaxation": {"source": "a calculated one from the Open Quantum Materials Database", "space_group": "P4mm", "cell": {"a": 3.225, "c": 11.281}, "sites": [["Sc", "1a", 0, 0, 0], ["Sc", "1a", 0, 0, 0.2966], ["Sc", "1b", 0.5, 0.5, 0.5038], ["Zr", "1b", 0.5, 0.5, 0.8039], ["Cu", "1a", 0, 0, 0.6493], ["Cu", "1b", 0.5, 0.5, 0.1516]]}}, "notes_on_the_results": {"notes": ["Another structure of this formula, one from Alexandria in space group P4/mmm, lies 49 meV per atom below the crystal. That structure has a formation energy of −0.164 eV per atom and 19.2 Å³ per atom, and is listed with 6 atoms in its primitive cell. On its own mesh of k-points, that structure's gap is zero in r²SCAN."]}, "run_times": {"relaxation_and_ground_state": ["The learned potential PET-MAD, first guess at the structure, which DFT may not use (6 atoms): 14 s on 4 vCPUs (AMD EPYC).", "r²SCAN single point, 8 runs: from 15 s (6 atoms, 392 k-points, light settings) to 2.3 min (12 atoms, 196 k-points, spin-polarised, light settings) on 4 vCPUs (Intel Xeon), summing to 7.3 min.", "r²SCAN single point, 3 runs (spin-polarised): from 51 s (12 atoms, 216 k-points, light settings) to 2.5 min (24 atoms, 108 k-points, light settings) on 16 vCPUs (Intel Xeon), summing to 5.0 min.", "r²SCAN relaxation, 4 runs (spin-polarised): from 20 s (6 atoms, 324 k-points, 5 steps) to 5.5 min (24 atoms, 256 k-points, 5 steps) on 16 vCPUs, summing to 9.3 min.", "r²SCAN single point (6 atoms, 392 k-points, spin-polarised, light settings): 4.0 min on 4 vCPUs (Intel Xeon).", "r²SCAN single point (12 atoms, 196 k-points, spin-polarised, light settings): 61 s on 16 vCPUs (Intel Xeon).", "r²SCAN single point with band energies (6 atoms, 1,024 k-points, bands at 168 k-points, spin-polarised): 82 s on 16 vCPUs (Intel Xeon).", "Together these used 5.2 vCPU-hours."]}}